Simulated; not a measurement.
{"formula": "CaTaNi10", "space_group": "Pmmm", "property": "magnetic ground state among collinear orders", "method": {"name": "r²SCAN", "program": "dft", "known_error": "On metals of V to Ni other than oxides and halides in our tests, it told rightly whether a magnet has a net moment or is an antiferromagnet in 82 of 96, made strong magnets' net moments 14% too large on average, and gave moments to 13 of 22 that have no magnetic order. Its competing phases and elements may have used any of our builds. Put on one zero, their energies agreed within 0.13 meV per atom in nine of ten, but about one magnetic run in fifty ended in another state."}, "notes": ["The moments are spins alone, and a site's is that within a sphere whose radius is about 0.4 of its atom's shortest bond.", "A label such as Ni1 counts that element's sites, in the structure's order.", "The values with spin–orbit coupling rest on a further run, with no atom moved and the spins started along c. All the others leave it out.", "Moments that are too large can reverse the polarisation's sign, as they do in iron.", "In our tests r²SCAN made most magnetic metals' net moments too large, a few by over half. A weak moment can be several times too large, and even a large one may not be real."], "caution": "Some of these results are doubtful; see the notes after them.", "values": {"magnetic_order": "ferromagnetic", "kind_of_order_is_decided_in_this_method": true, "net_moment_μB_per_formula_unit": 3.61, "magnetisation_T": 0.28, "site_moments_μB": {"Ca": -0.04, "Ta": -0.11, "Ni1": 0.51, "Ni2": 0.51, "Ni3": 0.31, "Ni4": 0.39, "Ni5": 0.48}, "spin_polarisation_at_fermi_level_percent": -47, "with_spin_orbit": {"sizes_of_spin_moments_μB": {"Ni": {"from": 0.3, "to": 0.5}}, "net_spin_moment_μB_per_formula_unit": 3.48}, "without_it_on_the_same_k_points": {"sizes_of_spin_moments_μB": {"Ni": {"from": 0.31, "to": 0.51}}, "net_spin_moment_μB_per_formula_unit": 3.49}, "list_of_orders": [{"order": "parallel spins", "energy_meV_per_magnetic_atom": 0}, {"order": "spins opposed in half of the Ni1–Ni5 pairs at 2.29 Å and all of the Ni1–Ni2 pairs at 4.73 Å (0.3 μB on only 4/5 of the Ni)", "energy_meV_per_magnetic_atom": 19.6}, {"order": "spins opposed in all of the Ni1–Ni2 pairs at 4.73 Å (0.3 μB on only 1/5 of the Ni)", "energy_meV_per_magnetic_atom": 22}]}, "structure": {"cell": {"a": 3.91, "b": 4.726, "c": 8.2}, "sites": [["Ca", "1a", 0, 0, 0], ["Ta", "1g", 0, 0.5, 0.5], ["Ni", "1d", 0.5, 0, 0.5], ["Ni", "1f", 0.5, 0.5, 0], ["Ni", "2q", 0, 0, 0.3443], ["Ni", "2r", 0, 0.5, 0.184], ["Ni", "4v", 0.5, 0.2581, 0.2633]], "relaxed_in": "r²SCAN", "starting_structure": "a calculated one from the Alexandria database"}, "ground_state": {"method": "r²SCAN", "program": "dft", "energy_above_hull_meV_per_atom": 103}, "notes_on_the_results": {"notes": ["By their coarse meshes of k-points, the list's energies can be several meV off.", "The polarisation is averaged over about 0.1 eV, and is negative since it favours the minority spin.", "This is the lowest state found from 35 collinear starts. The list's distances and energies, per Ni, are from rougher runs with fewer k-points, on the structure relaxed from parallel spins. The list leaves out the state without moments, which lies at +22."]}}